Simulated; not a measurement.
{"formula": "BeTe", "space_group": "F-43m", "property": "the electronic and static permittivities, Born charges and optical vibrations at Γ", "method": {"name": "the dielectric response, starting from the crystal as relaxed in r²SCAN0", "program": "our DFT code", "run_in": "r²SCAN0", "by_quantity": ["birefringence: r²SCAN0, of the electrons alone, at long wavelengths; in size", "refractive index: r²SCAN0, of the electrons alone, at long wavelengths"], "in_general": "Perturbation theory gives the electronic permittivity and, except in most magnets, the Born charges. Where it can't take the ground state's functional, another stands in. Harmonic vibrations give the ions' part. Against measurements, r²SCAN's electronic permittivity was typically 5% off (HSE06's 2%), at worst 31% high or 66% low, and the top frequency 3%. Across 120 crystals, r²SCAN's static permittivity was typically 4% off below 20, and 21% above. Our DFT code gives the electrons' response and force constants. A repeat uses VASP. Our own scripts take slopes where runs give only forces or Berry phases, impose symmetry and sum rules, find the modes, and apply Gonze and Lee's formulas.", "caveats": ["Our DFT code calculated the response to a field and the vibrations at Γ by perturbation theory in r²SCAN0, for the relaxed crystal. The field's k-mesh was a little too coarse. So the response is corrected by two thirds of the change that r²SCAN shows from that mesh to a converged one, since HSE06's electronic permittivity changed by about that share in our tests."]}, "values": {"electronic_permittivity": 6.49, "static_permittivity": 7.8, "refractive_index": 2.548, "birefringence": 0, "lowest_optical_vibration_at_Γ_in_cm⁻¹": 468, "highest_vibration_at_Γ_without_the_longitudinal_shift_in_cm⁻¹": 468, "highest_vibration_at_Γ_with_the_longitudinal_shift_in_cm⁻¹": 512}, "structure": {"cell": {"a": 5.637}, "sites": [["Be", "4a", 0, 0, 0], ["Te", "4c", 0.25, 0.25, 0.25]], "relaxed_in": "r²SCAN0", "starting_structure": "a calculated one from the Materials Project"}, "notes_on_the_results": {"notes": ["Our DFT code calculated the response to a field and the vibrations at Γ by perturbation theory in r²SCAN0, for the relaxed crystal. The field's k-mesh was a little too coarse. So the response is corrected by two thirds of the change that r²SCAN shows from that mesh to a converged one, since HSE06's electronic permittivity changed by about that share in our tests. Uncorrected, its mean is 6.37.", "Electronic permittivity ε∞, with the ions held: 6.49. Well below the gap and above the vibrations, the mean gives a refractive index of 2.548.", "Born charges in e, as means over directions: Be +1.47, Te −1.47.", "Static permittivity, with the ions free and the cell held: 7.78. The ions' part comes from the vibration at 468 cm⁻¹, whose kinetic energy is 93% Be.", "Optical vibrations at Γ, without the longitudinal shift, in cm⁻¹: 468* (×3). Those marked * are infrared-active. With the field that a long polar wave brings, the highest frequency in any direction is 512 cm⁻¹."]}, "run_times": {"this_calculation": ["Our DFT code, r²SCAN0 DFPT Γ-point phonons with their ground state (2 atoms, 6×6×6 k-mesh): 17 s on 16 vCPUs (Intel Xeon).", "Our DFT code, r²SCAN0 single point (2 atoms, 4×4×4 k-mesh): 8 s on 16 vCPUs (Intel Xeon).", "Our DFT code, r²SCAN0 DFPT permittivity and Born charges with their ground state, 2 runs (2 atoms): 13 s (4×4×4 k-mesh) and 17 s (6×6×6 k-mesh) on 16 vCPUs.", "Our DFT code, r²SCAN DFPT permittivity and Born charges with their ground state, 2 runs (2 atoms, 6×6×6 k-mesh): 4 s and 11 s (6×6×6 k-mesh for the field's response in a reduced basis) on 4 vCPUs (Intel Xeon).", "Together these used 16 vCPU-minutes."]}}